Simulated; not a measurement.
{"formula": "ScRhCuAl", "space_group": "F-43m", "property": "orbital make-up of the electronic states", "method": {"name": "r²SCAN, with Löwdin's projections of the states", "program": "our DFT code", "known_error": "In our tests on 61 crystals, our DFT code and VASP agreed within 0.05 eV on a centre and 1 point on a share nine times in ten, but another choice of orbitals often changes a share by 10 to 60% of itself, and typically moves a centre by 0.1 eV, or by 0.3 for an early metal's d and 0.7 for a metal's p."}, "notes": ["Our DFT code projects the states on free atoms' orbitals, made orthogonal by Löwdin's method, and our own script averages over energy, so counts and shares are approximate.", "A shell's centre is the mean energy of the middle 80% of its filled states, over all its element's atoms, and its marks are the means around their 10% and 90% points. Its count includes its share of the bonds, so a formally empty shell has one too.", "Energies are from the Fermi level, and states are counted down to −12 eV, or −17 for Sc 3d and Al 3p. A shell may have gaps between its marks, so its centre is a mean and needn't be a level. Weight in a distant band can pull a mark far out, and the centre too.", "Densities of states are of both spins, and are converged to about 5%, except beside narrow peaks and in dips. Those at the Fermi level are averaged over about 0.1 eV, so beside a steep edge they take in its tail.", "The rest of the states lies in shells that aren't named, such as most elements' outer s, or in no orbital, as between the atoms. Most metals' empty p shells aren't projected on, so their neighbours' counts and shares take in part of that weight.", "The d shell of Sc is wide enough to take in part of the neighbours' states, so its weight in the filled states and at the Fermi level can be too high."], "structure": {"cell": {"a": 6.195}, "sites": [["Sc", "4a", 0, 0, 0], ["Rh", "4c", 0.25, 0.25, 0.25], ["Cu", "4d", 0.75, 0.75, 0.75], ["Al", "4b", 0.5, 0.5, 0.5]], "relaxed_in": "r²SCAN", "starting_structure": "a calculated one from the Open Quantum Materials Database"}, "values": {"filled_shells": {"Sc 3d": {"electrons_per_atom": 1.9, "centre_eV": -2.59, "lower_mark_eV": -5.4, "upper_mark_eV": -0.3}, "Rh 4d": {"electrons_per_atom": 8.5, "centre_eV": -2.77, "lower_mark_eV": -4.4, "upper_mark_eV": -1.4}, "Cu 3d": {"electrons_per_atom": 9.7, "centre_eV": -3.55, "lower_mark_eV": -4.3, "upper_mark_eV": -2.5}, "Al 3p": {"electrons_per_atom": 2.5, "centre_eV": -3.17, "lower_mark_eV": -5.6, "upper_mark_eV": -0.5}}, "states_at_the_fermi_level_per_eV_per_atom": 0.52, "mean_states_per_eV_per_atom_in_ranges_from_the_fermi_level": {"−1.5 to 0 eV": 0.46, "−0.3 to 0 eV": 0.57, "0 to 0.3 eV": 0.5, "0 to 1.5 eV": 0.4}, "shares_at_the_fermi_level_percent": {"Sc 3d": 29, "Rh 4d": 25, "Al 3p": 24, "Cu 3d": 7, "the rest": 15}, "states_at_the_fermi_level_per_eV_per_atom_of_its_element": {"Sc 3d": 0.61, "Rh 4d": 0.53, "Cu 3d": 0.15, "Al 3p": 0.5}}, "ground_state": {"method": "r²SCAN", "program": "our DFT code", "energy_above_hull_meV_per_atom": 83, "magnetic_order": "none"}, "notes_on_the_results": {"notes": ["Within 1.5 eV of the Fermi level the density of states, per eV and atom and averaged over about 0.1 eV, is highest (0.59) at −0.75 eV. Within 1.5 eV of the Fermi level it is lowest (0.16) at +1.25 eV."]}, "run_times": {"this_property": ["Our DFT code, r²SCAN single point with density of states (4 atoms, 10×10×10 k-mesh, 18×18×18 k-mesh for the density of states): 15 s on 4 vCPUs (AMD EPYC)."]}}